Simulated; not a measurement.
{"series": "2 F at the O vacancy of amorphous InGa₃Zn₂O₈ in a stack of amorphous HfO₂ on amorphous InGa₃Zn₂O₈, by its depth at interface 1, amorphous InGa₃Zn₂O₈ under amorphous HfO₂", "what_changes": "its depth, and with it the local bonds and strain, which differ from site to site", "about": "These values are gathered from the members' own records, and the series may have further members that aren't given here. A pair of members is compared in the methods that have both. The methods disagree on it if two put it in opposite orders, each by more than any stated margin, and it's otherwise too close to tell if one is within that margin. Signs are counted likewise. A percentage is null where the mean size is within the margin. Agreement between methods doesn't show that they're right.", "quantities": [{"quantity": "the binding energy against the free atoms or radicals, in eV, with the Fermi level at mid-gap in amorphous InGa₃Zn₂O₈", "methods_and_checks": ["Plane-wave PAW DFT, with waves that fade out about a cutoff of 510 eV and end at 561, the one k-point (¼, ¼, ¼) and 0.01 eV of Gaussian smearing. The meta-GGA r²SCAN and the screened hybrid HSE06 each relaxed all the atoms, at a fixed lattice. The learned potential PET-MAD proposed the forms. Each defect is in its lowest held charge, and a group such as OH is whole unless a note says otherwise. A layer's band edges are calculated apart, in the same functional on a k-mesh, and lined up by the potential at its inner atoms. They are the bulk material's, and lack a thin layer's confinement, though a monolayer's are those of the lone sheet. A crystal's have r²SCAN's shift from spin–orbit coupling, which nothing else has, and a glass's lie in the tails of its bands. Against 10 measured activation energies of H₂'s reaction with dangling bonds and of the H's loss, with zero-point terms, HSE06 was 0.35 eV off on average (16% of their size). That missed our marks, but beat predicting no change between like cases. The others' mean misses were: HISS 0.36 eV (17%), r²SCAN 0.39 eV (18%). At the Si and Ge of a channel, its barriers counted from H₂ in the gas were on average 0.33 eV too low (21%), and its energies to free an H atom 0.48 eV too high (18%). Some of the measured barriers count from H₂ dissolved in the oxide, which could move that first error by 0.1 eV (6%) either way. Those are all in Si, SiGe, SiC or SiO₂, and no other material's, passivant's or step's energy was checked. r²SCAN's anharmonic X–H stretches were on average 2.6% from 12 measured ones, some of them on free surfaces. That failed our check, as it did no better between like cases than predicting no change. Against 10 measured levels of dangling bonds at Si and SiC under SiO₂, HSE06 was 0.58 eV off on average (28% of the gap). That failed our check, as it did no better between like cases than predicting no change. On Si its +1/0 levels were on average 0.31 eV too low (28%), and its 0/−1 levels 0.13 eV too high (12%). On SiC those of a C adatom over a second-layer C, which may not be the measured centre, were 2.01 eV too high (62%). Against 46 measured levels of main-group defects in bulk crystals, placed in the middle of such stacks' channels, HSE06 gave a value for 43, and was 0.13 eV off on average (7% of the gap). That missed our marks, but beat predicting no change between like cases. Against 24 measured levels of transition metals placed likewise, HSE06 was 0.18 eV off on average (13% of the gap). That passed our check. Against 9 measured levels in insulators, which are less surely assigned, HSE06 gave a value for 7, and was 0.54 eV off on average (8% of the insulator's calculated gap), mostly too low. That missed our marks, but beat predicting no change between like cases. Against 36 measured valence offsets at insulators, HSE06 was 0.73 eV off on average (36% of their size), mostly too low. That missed our marks, but beat predicting no change between like cases. HSE06's isotropic hyperfine couplings were a median of 22% from 9 measured ones. That missed our marks, but beat predicting no change between like cases."], "members": [{"member": "at a depth of 0.7 Å (O257, which was bonded to one Ga, one Hf and one Zn)", "note": "At mid-gap HSE06 has the charge +2 when bare, and 0 with the passivant. Bare: In HSE06's charge +2 and +1 the atoms that have moved or rebonded reach nearly or right across the cell, so that form may need its own periodic images. Bare: In r²SCAN charge +2 lies 0.56 eV lower, by its relaxation alone, once the defect has moved to a site nearby, which isn't counted here. Bare: In HSE06 these atoms have left their sites in the clean stack, by up to 1.5 Å: in charge +1, Zn51. The energies and levels of such a charge include that rearrangement.", "HSE06": 5.71, "HISS": 5.83, "r²SCAN": 6.93}, {"member": "at a depth of 1.4 Å (O213, which was bonded to two Ga and one Hf)", "note": "At mid-gap HSE06 has the charge +2 when bare, and 0 with the passivant. Bare: In HSE06's charge +2 and 0 the atoms that have moved or rebonded reach nearly or right across the cell, so that form may need its own periodic images. Bare: In HSE06 these atoms have left their sites in the clean stack, by up to 1.8 Å: in charge +2 and +1, Zn51 and O114; in charge 0, Ga33, Zn51 and O114. The energies and levels of such a charge include that rearrangement. ", "HSE06": 5.0}, {"member": "at a depth of 2.5 Å (O227, which was bonded to two Ga and one In)", "note": "At mid-gap HSE06 has the charge +2 when bare, and 0 with the passivant. Bare: In HSE06's charge +2 the stack has rebonded well beyond the defect, and an atom over 5 Å away has moved by over 1 Å. Its energy and levels include that rearrangement.", "HSE06": 5.85, "HISS": 6.01, "r²SCAN": 7.14}, {"member": "at a depth of 6.3 Å (O65, which was bonded to two Ga and one In)", "note": "At mid-gap HSE06 has the charge +2 when bare, and 0 with the passivant. Bare: In r²SCAN charge +2 lies 2.44 eV lower, by its relaxation alone, once the defect has moved to a site nearby, which isn't counted here. Bare: In charge +1 the atoms ended in different forms in HSE06 and r²SCAN, so part of their difference is one of structure.", "HSE06": 7.29, "HISS": 7.71, "r²SCAN": 8.43}]}, {"quantity": "the energy that passivation takes up, in eV, with atoms exchanged with their elements and the Fermi level at mid-gap in amorphous InGa₃Zn₂O₈", "methods_and_checks": ["Plane-wave PAW DFT, with waves that fade out about a cutoff of 510 eV and end at 561, the one k-point (¼, ¼, ¼) and 0.01 eV of Gaussian smearing. The meta-GGA r²SCAN and the screened hybrid HSE06 each relaxed all the atoms, at a fixed lattice. The learned potential PET-MAD proposed the forms. Each defect is in its lowest held charge, and a group such as OH is whole unless a note says otherwise. A layer's band edges are calculated apart, in the same functional on a k-mesh, and lined up by the potential at its inner atoms. They are the bulk material's, and lack a thin layer's confinement, though a monolayer's are those of the lone sheet. A crystal's have r²SCAN's shift from spin–orbit coupling, which nothing else has, and a glass's lie in the tails of its bands. Against 10 measured activation energies of H₂'s reaction with dangling bonds and of the H's loss, with zero-point terms, HSE06 was 0.35 eV off on average (16% of their size). That missed our marks, but beat predicting no change between like cases. The others' mean misses were: HISS 0.36 eV (17%), r²SCAN 0.39 eV (18%). At the Si and Ge of a channel, its barriers counted from H₂ in the gas were on average 0.33 eV too low (21%), and its energies to free an H atom 0.48 eV too high (18%). Some of the measured barriers count from H₂ dissolved in the oxide, which could move that first error by 0.1 eV (6%) either way. Those are all in Si, SiGe, SiC or SiO₂, and no other material's, passivant's or step's energy was checked. r²SCAN's anharmonic X–H stretches were on average 2.6% from 12 measured ones, some of them on free surfaces. That failed our check, as it did no better between like cases than predicting no change. Against 10 measured levels of dangling bonds at Si and SiC under SiO₂, HSE06 was 0.58 eV off on average (28% of the gap). That failed our check, as it did no better between like cases than predicting no change. On Si its +1/0 levels were on average 0.31 eV too low (28%), and its 0/−1 levels 0.13 eV too high (12%). On SiC those of a C adatom over a second-layer C, which may not be the measured centre, were 2.01 eV too high (62%). Against 46 measured levels of main-group defects in bulk crystals, placed in the middle of such stacks' channels, HSE06 gave a value for 43, and was 0.13 eV off on average (7% of the gap). That missed our marks, but beat predicting no change between like cases. Against 24 measured levels of transition metals placed likewise, HSE06 was 0.18 eV off on average (13% of the gap). That passed our check. Against 9 measured levels in insulators, which are less surely assigned, HSE06 gave a value for 7, and was 0.54 eV off on average (8% of the insulator's calculated gap), mostly too low. That missed our marks, but beat predicting no change between like cases. Against 36 measured valence offsets at insulators, HSE06 was 0.73 eV off on average (36% of their size), mostly too low. That missed our marks, but beat predicting no change between like cases. HSE06's isotropic hyperfine couplings were a median of 22% from 9 measured ones. That missed our marks, but beat predicting no change between like cases."], "members": [{"member": "at a depth of 0.7 Å (O257, which was bonded to one Ga, one Hf and one Zn)", "note": "At mid-gap HSE06 has the charge +2 when bare, and 0 with the passivant. Bare: In HSE06's charge +2 and +1 the atoms that have moved or rebonded reach nearly or right across the cell, so that form may need its own periodic images. Bare: In r²SCAN charge +2 lies 0.56 eV lower, by its relaxation alone, once the defect has moved to a site nearby, which isn't counted here. Bare: In HSE06 these atoms have left their sites in the clean stack, by up to 1.5 Å: in charge +1, Zn51. The energies and levels of such a charge include that rearrangement.", "HSE06": -4.16, "HISS": -4.53, "r²SCAN": -5.22}, {"member": "at a depth of 1.4 Å (O213, which was bonded to two Ga and one Hf)", "note": "At mid-gap HSE06 has the charge +2 when bare, and 0 with the passivant. Bare: In HSE06's charge +2 and 0 the atoms that have moved or rebonded reach nearly or right across the cell, so that form may need its own periodic images. Bare: In HSE06 these atoms have left their sites in the clean stack, by up to 1.8 Å: in charge +2 and +1, Zn51 and O114; in charge 0, Ga33, Zn51 and O114. The energies and levels of such a charge include that rearrangement. "}, {"member": "at a depth of 2.5 Å (O227, which was bonded to two Ga and one In)", "note": "At mid-gap HSE06 has the charge +2 when bare, and 0 with the passivant. Bare: In HSE06's charge +2 the stack has rebonded well beyond the defect, and an atom over 5 Å away has moved by over 1 Å. Its energy and levels include that rearrangement.", "HSE06": -4.29, "HISS": -4.71, "r²SCAN": -5.43}, {"member": "at a depth of 6.3 Å (O65, which was bonded to two Ga and one In)", "note": "At mid-gap HSE06 has the charge +2 when bare, and 0 with the passivant. Bare: In r²SCAN charge +2 lies 2.44 eV lower, by its relaxation alone, once the defect has moved to a site nearby, which isn't counted here. Bare: In charge +1 the atoms ended in different forms in HSE06 and r²SCAN, so part of their difference is one of structure.", "HSE06": -5.74, "HISS": -6.41, "r²SCAN": -6.72}]}]}